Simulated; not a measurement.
{"title": "Hydrogen abstraction by a radical, on θ-TaN(0001), with a full layer of NH in the places of the next N: first Ta(NMe₂)₅ binds at N–H and loses NMe₂ as HNMe₂; and in this step the radical NH₂ takes a hydrogen from the grafted group's NMe₂", "sort": "hydrogen abstraction by a radical", "process": "Steps of this sort occur in a plasma's half-cycle of atomic layer deposition. These molecules and this surface are one of many combinations that were calculated for comparison, and need not be a working process.", "equation": "N–Ta(NMe₂)₄* + NH₂ → N–Ta(NMe₂)₃(NMeCH₂)* + NH₃", "notation": "A star marks what is bound to the surface. The atoms before a grafted atom count the surface's hydrogens that its ligands have taken, and it may be bonded to more. NMe₂ is dimethylamido.", "surface": "θ-TaN(0001), with a full layer of NH in the places of the next N, carrying the product of N–H* + Ta(NMe₂)₅ → N–Ta(NMe₂)₄* + HNMe₂. Its Ta atom is bonded to one N of the face's own", "molecules": ["Ta(NMe₂)₅, pentakis(dimethylamido)tantalum (PDMAT)", "NH₂, amino radical"], "series": [{"series": "on several surfaces: first Ta(NMe₂)₅ binds at X–H and loses NMe₂ as HNMe₂; and in this step the radical NH₂ takes a hydrogen from the grafted group's NMe₂", "what_changes": "the surface", "here": "θ-TaN(0001), with a full layer of NH in the places of the next N"}, {"series": "on θ-TaN(0001), with a full layer of NH in the places of the next N: first Ta(NMe₂)₅ binds at N–H and loses NMe₂ as HNMe₂; and in this step the radical R takes a hydrogen from the grafted group's NMe₂", "what_changes": "the radical R", "here": "NH₂"}], "method": {"slab": "The slab was cut from the bulk crystal, with 7 atomic layers, and Ta outermost on both sides. The lowest 3 are held at the bulk's places. The cell has r²SCAN+rVV10's own lattice constants. θ-TaN has the structure of WC, and isn't the usual hexagonal phase, ε. Barrier films are mostly cubic or amorphous. The full, ordered layer is an idealised ending. For this record DFT relaxed all but the 36 held atoms of the slab's 144 (Ta₄₉C₈H₃₅N₅₂), in a periodic cell of 10.15 by 10.15 Å at 120° (0.89 nm²) that is 30 Å high.", "dft": "Plane-wave PAW DFT in our DFT code, with a cutoff of 510 eV (around which the plane waves fade out), a 3×3 mesh of k-points shifted from Γ by 0.5 and 0.5 of a step, Gaussian smearing of 0.2 eV and a dipole correction. Each gas is one molecule in a box, at the same cutoff. Structures were converged on r²SCAN+rVV10's own forces, to 0.03 eV/Å unless a doubt says otherwise, by our optimiser, in which a learned potential only chooses the next point. Each energy is then a single point with a search for lower electronic states, magnetic ones included. The values in rev-vdW-DF2 and RPBE are such single points on r²SCAN+rVV10's structures, and not those methods' own minima or saddles. RPBE has no dispersion term, so can put a state that dispersion binds, as it does a large adsorbed molecule, far too high.", "search": "The radical was set down by rule at the 2 most open sites, and the path was sought in DFT from there. A wider search, with a learned potential, gave no path that DFT followed without other bonds changing. Another path, or another reaction altogether, may exist.", "zero_point_terms": "They are harmonic, from the vibrations of 8 atoms at and around the reacting bonds, with all the others held. Each is for r²SCAN+rVV10's own states, and needn't suit a method whose value is between others.", "warnings": "The optimiser's points go through the program's interface for dynamics, which can warn of a trajectory's energy whenever the search jumps to an unrelated structure. A real change of electronic state at a given structure shows against its single point, and is then listed as a doubt."}, "known_errors": ["This sort of step hasn't been checked against measurements. Where 17 of our saddles' energies from the gas were set against experiments, mostly for small molecules on silicon and metals, r²SCAN+rVV10 was off by 0.38 eV on average (70% of their mean size), and too low in 16. On the same structures the error was 0.30 eV (55%) in rev-vdW-DF2, 0.28 eV (51%) in RPBE.", "On our structures, mostly of non-metals, VASP's single points repeated 133 of r²SCAN+rVV10's barriers to 0.008 eV on average (1% of their mean size), and 159 reaction energies to 0.012 eV (1%). A finer k-mesh moved such values by under 0.01 eV on average (under 1%), and by 0.17 eV at most.", "Energies are electronic ones, extrapolated to no smearing, with no zero-point, thermal or entropy terms and no spin–orbit coupling. They hold for this slab and coverage, and the slab's size wasn't varied for this case."], "doubts": ["Some of these results are doubtful; see the notes after them."], "reacting_bonds": {"where_the_product's_search_began": "from a CH₃ bonded to one N", "bonds_to_form": ["N145–H130"], "bonds_to_break": ["C127–H130"]}, "outcome": "No path for this step was found, so the barrier is unknown. One search ended thus: “It reacted in another way first.” The surface after the step is the product that the potential put first, relaxed by DFT. The lowest product found is another.", "values": [{"quantity": "barrier", "definition": "No path was found.", "eV": null}, {"quantity": "reaction energy", "definition": "The energy of the products apart less that of the reactants apart. It's negative where the step releases energy.", "eV": {"r²SCAN+rVV10": -0.69, "rev-vdW-DF2": -0.96, "RPBE": -0.89}, "agreement": "The slab's 2 methods with dispersion agree on the sign, and span 0.27 eV, or 39% of r²SCAN+rVV10's value. RPBE, without dispersion, has the same sign as r²SCAN+rVV10.", "zero_point_term_to_add_eV": {"r²SCAN+rVV10": 0.07}}, {"quantity": "reaction energy to the lowest product found", "definition": "The same equation's energy, to the lowest product of a separate search over sites and conformers, which was built by rule and relaxed by DFT. No path to that product was calculated. This case's series take this value. Its route or site, before it relaxed: from a CH₃ bonded to one N. In it C127 is bonded to H132, H131 and N128.", "eV": {"r²SCAN+rVV10": -0.99, "rev-vdW-DF2": -1.24, "RPBE": -1.22}, "agreement": "The slab's 2 methods with dispersion agree on the sign, and span 0.25 eV, or 25% of r²SCAN+rVV10's value. RPBE, without dispersion, has the same sign as r²SCAN+rVV10."}], "notes": ["In rev-vdW-DF2 the atoms' moments differ much from r²SCAN+rVV10's in the surface before the step and the surface after the step.", "In RPBE the atoms' moments differ much from r²SCAN+rVV10's in the surface before the step and the surface after the step."], "states": {"about": "All of these are r²SCAN+rVV10's, unless a key names another method. An atom's number is its place in the cell, and a bonded neighbour is any atom within about 1.3 times the sum of the covalent radii, which at a saddle can be a mere contact. Stiff vibrations are the harmonic ones above 1300 cm⁻¹, of the atoms around the reacting bonds alone. Atoms' moments are Hirshfeld's. Where a molecule has no bound empty level, its LUMO is a state of its box. The dipole is the whole cell's, and is positive where its positive end is on top.", "in_order": [{"state": "the surface before the step", "is": "a minimum", "lengths_Å": {"C127–H130": 1.09}, "stiff_vibrations_per_cm": [1434, 1481, 1493, 2947, 2988, 3090], "bonded_neighbours_Å": {"C127": "H130 1.09, H131 1.10, H132 1.10, N128 1.45", "H130": "C127 1.09"}, "bader_charges_e": {"C127": 0.36, "H130": 0.0}, "moments_muB": {"cell": -0.51, "C127": 0.0, "H130": 0.0}, "work_function_eV": 3.3, "dipole_e_Å": 0.95}, {"state": "the arriving gas", "is": "a molecule of NH₂", "stiff_vibrations_per_cm": [1533, 3361, 3453], "bonded_neighbours_Å": {"N145": "H146 1.03, H147 1.03"}, "bader_charges_e": {"N145": -0.67}, "moments_muB": {"molecule": 1.0, "N145": 0.9}, "homo_lumo_gap_eV": {"r²SCAN+rVV10": 3.94}}, {"state": "the surface after the step", "is": "a minimum", "stiff_vibrations_per_cm": [1482, 2980, 3032], "bonded_neighbours_Å": {"C127": "H131 1.10, H132 1.10, N128 1.42, Ta108 2.19"}, "bader_charges_e": {"C127": 0.1}, "moments_muB": {"cell": 0.32, "C127": -0.01}, "work_function_eV": 4.01, "cell's_moment_by_method_muB": {"r²SCAN+rVV10": 0.3, "rev-vdW-DF2": 0.0, "RPBE": 0.0}, "dipole_e_Å": 0.6, "other_bonds_since_the_reactants": "Ta108–C127 formed"}, {"state": "the leaving gas", "is": "a molecule of NH₃", "lengths_Å": {"N145–H130": 1.01}, "stiff_vibrations_per_cm": [1669, 1670, 3474, 3592, 3593], "bonded_neighbours_Å": {"H130": "N145 1.01", "N145": "H130 1.01, H146 1.01, H147 1.01"}, "bader_charges_e": {"H130": 0.35, "N145": -1.05}, "homo_lumo_gap_eV": {"r²SCAN+rVV10": 6.23}}]}, "structures": {"about": "Positions in Å of the reacting groups and the atoms that hold them, with the vacuum along +z. The slab is periodic in its plane, so two bonded atoms may be printed a cell apart. The minima and saddles are r²SCAN+rVV10's.", "the surface before the step": "Ta108 -1.71 5.89 18.03; C127 -0.58 4.61 20.41; N128 -0.68 4.42 18.97; H130 -0.71 5.65 20.69; H131 0.42 4.30 20.76; H132 -1.32 4.00 20.95", "the surface after the step": "Ta108 -1.78 5.99 18.12; C127 -1.19 5.01 19.99; N128 -0.82 4.39 18.76; H131 -0.37 5.43 20.59; H132 -1.92 4.47 20.59"}, "notes_on_the_results": {"doubts": ["The program warned of the electronic state or energy of the lowest product (unconfirmed state).", "The program warned of the lowest product in rev-vdW-DF2 (unconfirmed state).", "The program warned of the lowest product in RPBE (unconfirmed state).", "The program warned of the electronic state or energy of the surface before the step (unconfirmed state).", "The program warned of the electronic state or energy of the surface after the step (unconfirmed state)."]}, "run_times": ["search for the lowest product with the learned potential PET-MAD and D3(BJ), 2 runs (147 to 154 atoms): 436 to 1,194 s each on 16 vCPUs (AMD EPYC).", "first guesses at the step's saddles with the learned potential PET-MAD and D3(BJ) (154 atoms): 645 s on 16 vCPUs (Intel Xeon).", "relaxations with a learned potential, and not DFT (144 atoms): 62 s on one shared H100.", "checks of the proposed structures with the learned potential PET-MAD and D3(BJ) (154 atoms): 70 s on 8 vCPUs (Intel Xeon).", "r²SCAN+rVV10 relaxation in our DFT code, with the learned potential PET-MAD choosing the steps (108 atoms): 159 s on 16 vCPUs (AMD EPYC).", "r²SCAN+rVV10 single point in our DFT code, with a search for lower electronic states (108 atoms): 7,406 s on 16 vCPUs (AMD EPYC).", "r²SCAN+rVV10 relaxation of a molecule in our DFT code, with the learned potential PET-MAD choosing the steps (46 atoms): 51 s on 16 vCPUs (AMD EPYC).", "r²SCAN+rVV10 single point of a molecule in our DFT code, with a search for lower electronic states (46 atoms): 48 s on 16 vCPUs (AMD EPYC).", "r²SCAN+rVV10 relaxation in our DFT code, with the learned potential PET-MAD choosing the steps, 9 runs (143 to 147 atoms): 2,930 to 11,972 s each on 32 vCPUs (AMD EPYC, Intel Xeon).", "r²SCAN+rVV10 single point in our DFT code, with a search for lower electronic states, 9 runs (143 to 147 atoms): 2,270 to 13,201 s each on 32 vCPUs (AMD EPYC, AMD EPYC 9755, Intel Xeon, Intel Xeon 6975P-C).", "r²SCAN+rVV10 relaxation of a molecule in our DFT code, with the learned potential PET-MAD choosing the steps, 2 runs (3 to 4 atoms): 22 to 33 s each on 8 vCPUs (AMD EPYC).", "r²SCAN+rVV10 single point of a molecule in our DFT code, with a search for lower electronic states, 2 runs (3 to 4 atoms): 23 to 39 s each on 8 vCPUs (AMD EPYC, Intel Xeon).", "r²SCAN+rVV10 search for saddles and their ends in our DFT code, with the learned potential PET-MAD choosing the steps, 2 runs (147 atoms): 21,375 to 27,403 s each on 32 vCPUs (AMD EPYC).", "rev-vdW-DF2 single point in our DFT code, with a search for lower electronic states, 4 runs (143 to 147 atoms): 293 to 1,457 s each on 32 vCPUs (AMD EPYC, Intel Xeon).", "RPBE single point in our DFT code, with a search for lower electronic states, 4 runs (143 to 147 atoms): 520 to 1,247 s each on 32 vCPUs (AMD EPYC, AMD EPYC 9755).", "rev-vdW-DF2 single point of a molecule in our DFT code, with a search for lower electronic states, 2 runs (3 to 4 atoms): 13 to 18 s each on 8 vCPUs (AMD EPYC, AMD EPYC 9755).", "RPBE single point of a molecule in our DFT code, with a search for lower electronic states, 2 runs (3 to 4 atoms): 7 to 11 s each on 8 vCPUs (AMD EPYC, Intel Xeon 6975P-C).", "r²SCAN+rVV10 force constants by finite differences in our DFT code, 3 runs (143 to 147 atoms): 3,094 to 8,402 s each on 32 vCPUs (AMD EPYC, AMD EPYC 9755, Intel Xeon).", "r²SCAN+rVV10 force constants by finite differences in our DFT code, 2 runs (3 to 4 atoms): 55 to 62 s each on 8 vCPUs (AMD EPYC, AMD EPYC 9755).", "search for the step's paths with the learned potential PET-MAD and D3(BJ) (147 atoms): 5,774 s on 16 vCPUs (AMD EPYC)."]}